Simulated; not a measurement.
{"formula": "MgAu8Al2", "space_group": "C2/m", "property": "plasma frequency and Fermi velocity", "method": {"name": "r²SCAN", "program": "The DFT code and BoltzTraP2 26.3.1", "known_error": "In our tests on 28 metals, its plasma frequencies missed the measured ones by 13% in the median and were mostly too high, most of all in the magnets Fe and FeSn, at 1.7 and 2.6 times the measured."}, "notes": ["BoltzTraP2 interpolated the bands from 2481 irreducible k-points. The sums over the Fermi surface are at 300 K, without spin–orbit coupling. The plasma frequency is Drude's, unscreened. All electrons are taken to have one mean free path λ, which isn't calculated. Correlations that make electrons heavier are left out."], "values": {"plasma_frequency_eV": 5.84, "rms_fermi_velocity_1e5_m_per_s": 9.93, "resistivity_times_mean_free_path_1e-16_ohm_m2": 15.3, "lowest_plasma_frequency_eV": 5.3, "highest_plasma_frequency_eV": 6.14, "resistivity_times_mean_free_path_along_best_axis_1e-16_ohm_m2": 14.2, "resistivity_times_mean_free_path_along_worst_axis_1e-16_ohm_m2": 17.8}, "structure": {"cell": {"a": 14.621, "b": 4.074, "c": 6.629, "beta": 109.49}, "sites": [["Mg", "2a", 0, 0, 0], ["Au", "4i", 0.1076, 0, 0.4633], ["Au", "4i", 0.1758, 0, 0.9265], ["Au", "4i", 0.3461, 0, 0.7792], ["Au", "4i", 0.4612, 0, 0.2679], ["Al", "4i", 0.2855, 0, 0.3371]], "relaxed_in": "r²SCAN", "starting_structure": "a calculated one from the Alexandria database"}, "ground_state": {"method": "r²SCAN", "program": "dft", "energy_above_hull_meV_per_atom": 15, "magnetic_order": "none"}, "notes_on_the_results": {"notes": ["The plasma frequency is 6.14 eV along b, 6.04 at 15° from [101] and 5.30 at 22° from c, with a root mean square of 5.84. On their own k-mesh, these sums have 0.22 states per eV and atom at the Fermi level.", "The resistivity times λ is 14.2 × 10⁻¹⁶ Ω m² at 18° from the normal to the bc plane, 14.3 along b and 17.8 at 18° from c, with a harmonic mean of 15.3."]}, "run_times": {"this_property": ["r²SCAN single point with band energies, 9 runs (11 atoms, 240 k-points): from 15 s (bands at 338 k-points) to 28 s (bands at 320 k-points) on 16 vCPUs (AMD EPYC), summing to 3.4 min.", "BoltzTraP2, band interpolation and Boltzmann transport, 4 runs (11 atoms, 6 bands): from 8 s (338 irreducible k-points) to 34 s (2,481 irreducible k-points) on 4 vCPUs (AMD EPYC), summing to 63 s.", "Together these used 58 vCPU-minutes."]}}